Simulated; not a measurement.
{"material": "amorphous Ti₀.₉Si₀.₁O₂ on GaN", "family": "amorphous insulators on GaN and silicon carbide", "design": {"channel": "GaN", "host": "Ti", "guest": "Si", "share": 0.1, "nitrogen": 0}, "what": "one periodic stack of amorphous Ti₀.₉Si₀.₁O₂ and GaN(0001), with two interfaces", "formula": "Ga120Ti33H18N120O83Si4", "method": "Quenched from the melt with the learned potential PET-MAD, and partly relaxed in r²SCAN with the channel's inner planes held. The barriers use this stack's line-up, HSE06 edges for the channel, and dielectric-dependent PBE0 edges for the vibrating glass. The channel is two mirrored halves, whose backs are capped with hydrogen and face each other across a gap.", "check_against_measurements": {"summary": "Barriers for holes were compared with 18 photoemission values from three groups, mostly of simple oxides on GaN. A change of insulator within one group's values was 0.63 eV off, against 1.03 eV for predicting no change, but among the metal oxides alone it was hardly better than predicting no change. Barriers for electrons failed the same check (1.6 eV off, no better than no change), and oxynitrides, the interface's own dipole and the other properties are unchecked.", "properties": {"barrier for holes": {"bar": "missed, with an error in a change of 0.63 eV, where 0.5 was allowed and predicting no change gives 1.03", "least_change_taken_as_resolved": "0.65 eV"}}, "failed": {"barrier for electrons": "an error in a change of 1.63 eV, against a bar of 0.50 and 1.60 for predicting no change"}}, "known_limit": "Against 12 measured cases on GaN and SiC, ten of this method's conduction edges were within about 0.8 eV, as often high as low. MgO's was about 3 eV too low, and that of an oxide of Al and Ti 1.5 eV too high. So a change in the barrier for electrons between insulators was no better than predicting none.", "caveats": ["By our own rule, a cell is partly crystallised if its cations' strongest Bragg peak is over half a perfect crystal's. Glassy ones have 0.15 to 0.4 of it, and some lie between.", "The hybrid's gaps of these glasses can miss those of real films by about 2 eV either way. Silica's is 9.9 eV against a measured 8.9 (Afanas'ev and Stesmans, 2000), and MgO's barriers on GaN are 2.3 eV for holes and 0.1 for electrons, against a measured 1.2 and 2.8 (Supardan and colleagues, 2019)."], "against_photoemission": "This very pair wasn't compared. In the check's TiO₂ on GaN, the insulator's conduction edge over the channel's valence edge is 0.53 eV above one group's measured value, and the barrier for holes is 0.34 eV above one group's measured value. This design may miss by another amount.", "quench_ps": 13.8, "partly_crystallised": false, "strongest_bragg_peak_of_the_cations": 0.25, "barriers_ev": {"electrons": 0.647, "holes": 1.199}, "r2scan_gap_at_one_k_point_ev": 2.167, "largest_force_left_ev_angstrom": 0.259, "structure_from_learned_potential": {"lattice_angstrom": [[9.567, 5.524, 0.0], [-9.567, 5.524, 0.0], [0.0, 0.0, 45.904]], "sites_fractional": [["Ga", 0.9998, 0.5056, 0.6111], ["Ga", 0.1622, 0.8381, 0.6117], ["Ga", 0.997, 0.0021, 0.608], ["Ga", 0.1687, 0.3382, 0.6128], ["Ga", 0.3303, 0.6692, 0.6109], ["Ga", 0.3309, 0.1693, 0.6113], ["Ga", 0.4965, 0.5028, 0.6103], ["Ga", 0.6638, 0.8322, 0.6111], ["Ga", 0.4956, 0.0041, 0.612], ["Ga", 0.6689, 0.3342, 0.6119], ["Ga", 0.8289, 0.6667, 0.6102], ["Ga", 0.8261, 0.1653, 0.6125], ["N", 0.1656, 0.673, 0.5973], ["N", 0.331, 0.0025, 0.597], ["N", 0.1641, 0.1707, 0.5965], ["N", 0.331, 0.503, 0.5961], ["N", 0.4993, 0.8382, 0.5984], ["N", 0.5006, 0.3351, 0.5987], ["N", 0.6632, 0.6678, 0.5961], ["N", 0.8295, 0.0021, 0.5972], ["N", 0.6642, 0.1669, 0.5972], ["N", 0.8308, 0.5004, 0.5962], ["N", 0.9939, 0.8334, 0.5963], ["N", 0.996, 0.3329, 0.5995], ["Ga", 0.1667, 0.6678, 0.5549], ["Ga", 0.333, 0.0001, 0.5549], ["Ga", 0.167, 0.1681, 0.5545], ["Ga", 0.3329, 0.5002, 0.5545], ["Ga", 0.5, 0.8342, 0.5553], ["Ga", 0.5005, 0.3335, 0.5553], ["Ga", 0.6665, 0.6668, 0.5543], ["Ga", 0.8324, 0.0004, 0.5546], ["Ga", 0.6664, 0.1667, 0.5549], ["Ga", 0.833, 0.4998, 0.5546], ["Ga", 0.9992, 0.8326, 0.5543], ["Ga", 0.9997, 0.3331, 0.5558], ["N", 0.0, 0.5, 0.5407], ["N", 0.1667, 0.8333, 0.5407], ["N", 0.0, 0.0, 0.5407], ["N", 0.1667, 0.3333, 0.5407], ["N", 0.3333, 0.6667, 0.5407], ["N", 0.3333, 0.1667, 0.5407], ["N", 0.5, 0.5, 0.5407], ["N", 0.6667, 0.8333, 0.5407], ["N", 0.5, 0.0, 0.5407], ["N", 0.6667, 0.3333, 0.5407], ["N", 0.8333, 0.6667, 0.5407], ["N", 0.8333, 0.1667, 0.5407], ["Ga", 0.0, 0.5, 0.4981], ["Ga", 0.1667, 0.8333, 0.4981], ["Ga", 0.0, 0.0, 0.4981], ["Ga", 0.1667, 0.3333, 0.4981], ["Ga", 0.3333, 0.6667, 0.4981], ["Ga", 0.3333, 0.1667, 0.4981], ["Ga", 0.5, 0.5, 0.4981], ["Ga", 0.6667, 0.8333, 0.4981], ["Ga", 0.5, 0.0, 0.4981], ["Ga", 0.6667, 0.3333, 0.4981], ["Ga", 0.8333, 0.6667, 0.4981], ["Ga", 0.8333, 0.1667, 0.4981], ["N", 0.1667, 0.6667, 0.4841], ["N", 0.3333, 1.0, 0.4841], ["N", 0.1667, 0.1667, 0.4841], ["N", 0.3333, 0.5, 0.4841], ["N", 0.5, 0.8333, 0.4841], ["N", 0.5, 0.3333, 0.4841], ["N", 0.6667, 0.6667, 0.4841], ["N", 0.8333, 1.0, 0.4841], ["N", 0.6667, 0.1667, 0.4841], ["N", 0.8333, 0.5, 0.4841], ["N", 0.0, 0.8333, 0.4841], ["N", 1.0, 0.3333, 0.4841], ["Ga", 0.1667, 0.6667, 0.4415], ["Ga", 0.3333, 1.0, 0.4415], ["Ga", 0.1667, 0.1667, 0.4415], ["Ga", 0.3333, 0.5, 0.4415], ["Ga", 0.5, 0.8333, 0.4415], ["Ga", 0.5, 0.3333, 0.4415], ["Ga", 0.6667, 0.6667, 0.4415], ["Ga", 0.8333, 1.0, 0.4415], ["Ga", 0.6667, 0.1667, 0.4415], ["Ga", 0.8333, 0.5, 0.4415], ["Ga", 0.0, 0.8333, 0.4415], ["Ga", 1.0, 0.3333, 0.4415], ["N", 0.0, 0.5, 0.4275], ["N", 0.1667, 0.8333, 0.4275], ["N", 0.0, 0.0, 0.4275], ["N", 0.1667, 0.3333, 0.4275], ["N", 0.3333, 0.6667, 0.4275], ["N", 0.3333, 0.1667, 0.4275], ["N", 0.5, 0.5, 0.4275], ["N", 0.6667, 0.8333, 0.4275], ["N", 0.5, 0.0, 0.4275], ["N", 0.6667, 0.3333, 0.4275], ["N", 0.8333, 0.6667, 0.4275], ["N", 0.8333, 0.1667, 0.4275], ["Ga", 0.0, 0.5, 0.3849], ["Ga", 0.1667, 0.8333, 0.3849], ["Ga", 0.0, 0.0, 0.3849], ["Ga", 0.1667, 0.3333, 0.3849], ["Ga", 0.3333, 0.6667, 0.3849], ["Ga", 0.3333, 0.1667, 0.3849], ["Ga", 0.5, 0.5, 0.3849], ["Ga", 0.6667, 0.8333, 0.3849], ["Ga", 0.5, 0.0, 0.3849], ["Ga", 0.6667, 0.3333, 0.3849], ["Ga", 0.8333, 0.6667, 0.3849], ["Ga", 0.8333, 0.1667, 0.3849], ["N", 0.1667, 0.6667, 0.371], ["N", 0.3333, 1.0, 0.371], ["N", 0.1667, 0.1667, 0.371], ["N", 0.3333, 0.5, 0.371], ["N", 0.5, 0.8333, 0.371], ["N", 0.5, 0.3333, 0.371], ["N", 0.6667, 0.6667, 0.371], ["N", 0.8333, 1.0, 0.371], ["N", 0.6667, 0.1667, 0.371], ["N", 0.8333, 0.5, 0.371], ["N", 0.0, 0.8333, 0.371], ["N", 1.0, 0.3333, 0.371], ["H", 0.3333, 1.0, 0.3487], ["H", 0.1667, 0.1667, 0.3487], ["H", 0.3333, 0.5, 0.3487], ["H", 0.5, 0.8333, 0.3487], ["H", 0.6667, 0.6667, 0.3487], ["H", 0.6667, 0.1667, 0.3487], ["H", 0.8333, 0.5, 0.3487], ["H", 0.0, 0.8333, 0.3487], ["H", 1.0, 0.3333, 0.3487], ["Ga", 0.0047, 0.4967, 0.9998], ["Ga", 0.1667, 0.8293, 0.0051], ["Ga", 0.0057, 0.0003, 0.0005], ["Ga", 0.1663, 0.3287, 0.9985], ["Ga", 0.3345, 0.664, 0.0017], ["Ga", 0.3351, 0.1683, 0.0028], ["Ga", 0.4992, 0.5001, 0.0012], ["Ga", 0.6694, 0.8292, 0.9988], ["Ga", 0.4968, 0.996, 0.9966], ["Ga", 0.6721, 0.3434, 0.0008], ["Ga", 0.8421, 0.6701, 0.001], ["Ga", 0.8337, 0.1621, 0.9963], ["N", 0.1672, 0.6607, 0.016], ["N", 0.3361, 0.0006, 0.0143], ["N", 0.168, 0.1667, 0.015], ["N", 0.3308, 0.4957, 0.0143], ["N", 0.5044, 0.8345, 0.0132], ["N", 0.5041, 0.3368, 0.0156], ["N", 0.6705, 0.6639, 0.014], ["N", 0.835, 0.9973, 0.0126], ["N", 0.6657, 0.1674, 0.0104], ["N", 0.8419, 0.5028, 0.0145], ["N", 0.0017, 0.8344, 0.016], ["N", 0.9982, 0.3258, 0.0131], ["Ga", 0.1662, 0.6644, 0.0576], ["Ga", 0.335, 0.0007, 0.0568], ["Ga", 0.1664, 0.1671, 0.0568], ["Ga", 0.3324, 0.4986, 0.0566], ["Ga", 0.5011, 0.8342, 0.0559], ["Ga", 0.5011, 0.3345, 0.0573], ["Ga", 0.6673, 0.6666, 0.0564], ["Ga", 0.8336, 0.9998, 0.0556], ["Ga", 0.6667, 0.1664, 0.0549], ["Ga", 0.835, 0.5007, 0.0567], ["Ga", 0.9995, 0.8336, 0.0576], ["Ga", 0.9995, 0.3316, 0.0557], ["N", 0.0, 0.5, 0.0705], ["N", 0.1667, 0.8333, 0.0705], ["N", 0.0, 0.0, 0.0705], ["N", 0.1667, 0.3333, 0.0705], ["N", 0.3333, 0.6667, 0.0705], ["N", 0.3333, 0.1667, 0.0705], ["N", 0.5, 0.5, 0.0705], ["N", 0.6667, 0.8333, 0.0705], ["N", 0.5, 0.0, 0.0705], ["N", 0.6667, 0.3333, 0.0705], ["N", 0.8333, 0.6667, 0.0705], ["N", 0.8333, 0.1667, 0.0705], ["Ga", 0.0, 0.5, 0.1132], ["Ga", 0.1667, 0.8333, 0.1132], ["Ga", 0.0, 0.0, 0.1132], ["Ga", 0.1667, 0.3333, 0.1132], ["Ga", 0.3333, 0.6667, 0.1132], ["Ga", 0.3333, 0.1667, 0.1132], ["Ga", 0.5, 0.5, 0.1132], ["Ga", 0.6667, 0.8333, 0.1132], ["Ga", 0.5, 0.0, 0.1132], ["Ga", 0.6667, 0.3333, 0.1132], ["Ga", 0.8333, 0.6667, 0.1132], ["Ga", 0.8333, 0.1667, 0.1132], ["N", 0.1667, 0.6667, 0.1271], ["N", 0.3333, 1.0, 0.1271], ["N", 0.1667, 0.1667, 0.1271], ["N", 0.3333, 0.5, 0.1271], ["N", 0.5, 0.8333, 0.1271], ["N", 0.5, 0.3333, 0.1271], ["N", 0.6667, 0.6667, 0.1271], ["N", 0.8333, 1.0, 0.1271], ["N", 0.6667, 0.1667, 0.1271], ["N", 0.8333, 0.5, 0.1271], ["N", 0.0, 0.8333, 0.1271], ["N", 1.0, 0.3333, 0.1271], ["Ga", 0.1667, 0.6667, 0.1697], ["Ga", 0.3333, 1.0, 0.1697], ["Ga", 0.1667, 0.1667, 0.1697], ["Ga", 0.3333, 0.5, 0.1697], ["Ga", 0.5, 0.8333, 0.1697], ["Ga", 0.5, 0.3333, 0.1697], ["Ga", 0.6667, 0.6667, 0.1697], ["Ga", 0.8333, 1.0, 0.1697], ["Ga", 0.6667, 0.1667, 0.1697], ["Ga", 0.8333, 0.5, 0.1697], ["Ga", 0.0, 0.8333, 0.1697], ["Ga", 1.0, 0.3333, 0.1697], ["N", 0.0, 0.5, 0.1837], ["N", 0.1667, 0.8333, 0.1837], ["N", 0.0, 0.0, 0.1837], ["N", 0.1667, 0.3333, 0.1837], ["N", 0.3333, 0.6667, 0.1837], ["N", 0.3333, 0.1667, 0.1837], ["N", 0.5, 0.5, 0.1837], ["N", 0.6667, 0.8333, 0.1837], ["N", 0.5, 0.0, 0.1837], ["N", 0.6667, 0.3333, 0.1837], ["N", 0.8333, 0.6667, 0.1837], ["N", 0.8333, 0.1667, 0.1837], ["Ga", 0.0, 0.5, 0.2263], ["Ga", 0.1667, 0.8333, 0.2263], ["Ga", 0.0, 0.0, 0.2263], ["Ga", 0.1667, 0.3333, 0.2263], ["Ga", 0.3333, 0.6667, 0.2263], ["Ga", 0.3333, 0.1667, 0.2263], ["Ga", 0.5, 0.5, 0.2263], ["Ga", 0.6667, 0.8333, 0.2263], ["Ga", 0.5, 0.0, 0.2263], ["Ga", 0.6667, 0.3333, 0.2263], ["Ga", 0.8333, 0.6667, 0.2263], ["Ga", 0.8333, 0.1667, 0.2263], ["N", 0.1667, 0.6667, 0.2403], ["N", 0.3333, 1.0, 0.2403], ["N", 0.1667, 0.1667, 0.2403], ["N", 0.3333, 0.5, 0.2403], ["N", 0.5, 0.8333, 0.2403], ["N", 0.5, 0.3333, 0.2403], ["N", 0.6667, 0.6667, 0.2403], ["N", 0.8333, 1.0, 0.2403], ["N", 0.6667, 0.1667, 0.2403], ["N", 0.8333, 0.5, 0.2403], ["N", 0.0, 0.8333, 0.2403], ["N", 1.0, 0.3333, 0.2403], ["H", 0.3333, 1.0, 0.2625], ["H", 0.1667, 0.1667, 0.2625], ["H", 0.3333, 0.5, 0.2625], ["H", 0.5, 0.8333, 0.2625], ["H", 0.6667, 0.6667, 0.2625], ["H", 0.6667, 0.1667, 0.2625], ["H", 0.8333, 0.5, 0.2625], ["H", 0.0, 0.8333, 0.2625], ["H", 1.0, 0.3333, 0.2625], ["O", 0.4236, 0.3482, 0.8519], ["O", 0.8659, 0.0162, 0.896], ["O", 0.9365, 0.7875, 0.7401], ["Ti", 0.0886, 0.5874, 0.7154], ["Si", 0.6891, 0.0249, 0.8348], ["Ti", 0.4857, 0.8478, 0.7325], ["O", 0.0039, 0.0194, 0.6505], ["O", 0.9384, 0.8801, 0.8439], ["Ti", 0.7648, 0.8121, 0.8264], ["O", 0.0481, 0.6264, 0.756], ["O", 0.1701, 0.4533, 0.9104], ["O", 0.1256, 0.6673, 0.9162], ["Ti", 0.6617, 0.4067, 0.7232], ["Ti", 0.8293, 0.335, 0.7788], ["O", 0.3852, 0.3421, 0.9106], ["O", 0.3603, 0.6986, 0.8602], ["O", 0.7095, 0.3295, 0.6516], ["Ti", 0.9822, 0.1631, 0.739], ["O", 0.5474, 0.7103, 0.8094], ["O", 0.6694, 0.5844, 0.9244], ["O", 0.6025, 0.4868, 0.8027], ["O", 0.1601, 0.3005, 0.959], ["O", 0.476, 0.3374, 0.7301], ["O", 0.7295, 0.4176, 0.8537], ["Ti", 0.1303, 0.8882, 0.8289], ["O", 0.2878, 0.9451, 0.8072], ["O", 0.8541, 0.5068, 0.9171], ["Si", 0.7854, 0.5571, 0.9406], ["Ti", 0.3467, 0.2892, 0.7577], ["Ti", 0.2151, 0.7755, 0.7711], ["O", 0.7998, 0.6392, 0.6497], ["O", 0.4913, 0.6423, 0.6969], ["O", 0.7807, 0.8381, 0.6999], ["Ti", 0.0793, 0.8804, 0.9398], ["O", 0.8796, 0.2822, 0.9061], ["O", 0.6797, 0.4322, 0.9642], ["Ti", 0.2087, 0.3252, 0.9219], ["Ti", 0.3198, 0.2012, 0.8745], ["Ti", 0.7693, 0.8162, 0.7387], ["O", 0.181, 0.5064, 0.7016], ["O", 0.9935, 0.4616, 0.9604], ["O", 0.0508, 0.9913, 0.9621], ["Ti", 0.4955, 0.3393, 0.941], ["O", 0.4224, 0.1175, 0.8804], ["Si", 0.1575, 0.0263, 0.6615], ["O", 0.66, 0.2018, 0.7899], ["O", 0.2922, 0.164, 0.6501], ["O", 0.6845, 0.5251, 0.6942], ["O", 0.6653, 0.7895, 0.9599], ["O", 0.1804, 0.0549, 0.8521], ["O", 0.2007, 0.3757, 0.6515], ["O", 0.479, 0.5125, 0.9602], ["O", 0.5002, 0.0479, 0.6515], ["Ti", 0.1093, 0.8803, 0.7201], ["O", 0.7895, 0.9905, 0.8157], ["O", 0.8118, 0.1193, 0.9572], ["O", 0.2623, 0.9765, 0.9265], ["Ti", 0.7947, 0.1056, 0.9183], ["O", 0.9258, 0.1204, 0.7011], ["O", 0.676, 0.654, 0.8515], ["O", 0.7831, 0.4583, 0.7606], ["O", 0.5798, 0.9717, 0.703], ["O", 0.9255, 0.277, 0.7562], ["Ti", 0.5118, 0.8175, 0.8894], ["O", 0.8743, 0.9906, 0.7534], ["Ti", 0.8601, 0.3698, 0.8513], ["Ti", 0.0012, 0.9892, 0.8797], ["Ti", 0.8433, 0.9948, 0.6718], ["Ti", 0.6341, 0.1269, 0.677], ["O", 0.6053, 0.0046, 0.9065], ["O", 0.0278, 0.5037, 0.8696], ["O", 0.1266, 0.7537, 0.6998], ["O", 0.2189, 0.9254, 0.7509], ["O", 0.4019, 0.1919, 0.7814], ["Ti", 0.4693, 0.0744, 0.7888], ["Ti", 0.1833, 0.6696, 0.8779], ["O", 0.6289, 0.885, 0.8568], ["O", 0.1522, 0.787, 0.8567], ["O", 0.5153, 0.6911, 0.9129], ["O", 0.7637, 0.1742, 0.8501], ["O", 0.5592, 0.2227, 0.9289], ["Ti", 0.6289, 0.6517, 0.6747], ["O", 0.9906, 0.5395, 0.6497], ["O", 0.2954, 0.727, 0.7385], ["O", 0.7964, 0.7497, 0.7927], ["O", 0.3265, 0.6693, 0.6506], ["O", 0.2913, 0.708, 0.7997], ["O", 0.6901, 0.6153, 0.7492], ["O", 0.3612, 0.8311, 0.903], ["O", 0.3173, 0.6642, 0.962], ["Ti", 0.5643, 0.5989, 0.779], ["O", 0.1453, 0.8857, 0.6489], ["O", 0.8852, 0.6929, 0.9604], ["O", 0.3712, 0.2227, 0.9647], ["O", 0.4699, 0.9611, 0.7608], ["O", 0.0315, 0.7561, 0.7979], ["Ti", 0.8344, 0.5042, 0.6679], ["O", 0.9942, 0.8625, 0.904], ["Ti", 0.8847, 0.6593, 0.7699], ["Ti", 0.4344, 0.771, 0.8231], ["Ti", 0.4506, 0.0506, 0.9147], ["O", 0.6946, 0.8285, 0.651], ["O", 0.9001, 0.49, 0.7056], ["Ti", 0.6065, 0.4754, 0.8416], ["O", 0.1506, 0.792, 0.9659], ["O", 0.5325, 0.9752, 0.8204], ["O", 0.4914, 0.5306, 0.6499], ["O", 0.9146, 0.4069, 0.8135], ["O", 0.1618, 0.2093, 0.7476], ["O", 0.3907, 0.4633, 0.7712], ["O", 0.4469, 0.9525, 0.9575], ["Si", 0.5825, 0.6524, 0.9403], ["Ti", 0.9973, 0.4631, 0.9221], ["O", 0.1427, 0.1707, 0.8953], ["Ti", 0.313, 0.5315, 0.6721], ["Ti", 0.2889, 0.7856, 0.9433], ["O", 0.144, 0.0253, 0.6967], ["O", 0.5901, 0.7817, 0.7514], ["O", 0.6425, 0.2494, 0.7068], ["O", 0.7823, 0.1117, 0.6536]]}, "structure_after_r2scan": {"lattice_angstrom": [[9.567, 5.524, 0.0], [-9.567, 5.524, 0.0], [0.0, 0.0, 45.904]], "sites_fractional": [["Ga", 0.999, 0.5047, 0.611], ["Ga", 0.1612, 0.8379, 0.6117], ["Ga", 0.9945, 0.0008, 0.6097], ["Ga", 0.1676, 0.3362, 0.612], ["Ga", 0.3301, 0.6683, 0.6108], ["Ga", 0.3274, 0.1663, 0.6122], ["Ga", 0.4959, 0.5016, 0.6106], ["Ga", 0.6654, 0.8316, 0.6113], ["Ga", 0.4963, 0.0034, 0.6121], ["Ga", 0.6675, 0.3318, 0.6109], ["Ga", 0.8285, 0.6661, 0.6094], ["Ga", 0.8279, 0.1646, 0.6119], ["N", 0.165, 0.6724, 0.5975], ["N", 0.3313, 0.0019, 0.5974], ["N", 0.1621, 0.1683, 0.5968], ["N", 0.3314, 0.5025, 0.5962], ["N", 0.4999, 0.8369, 0.5987], ["N", 0.4981, 0.3329, 0.5991], ["N", 0.6621, 0.666, 0.5962], ["N", 0.8291, 0.0007, 0.597], ["N", 0.6646, 0.1655, 0.5969], ["N", 0.8302, 0.4998, 0.5962], ["N", 0.9929, 0.8335, 0.5964], ["N", 0.9965, 0.3335, 0.5991], ["Ga", 0.1665, 0.6679, 0.5549], ["Ga", 0.3332, 0.0003, 0.5551], ["Ga", 0.1664, 0.1673, 0.5547], ["Ga", 0.333, 0.5002, 0.5544], ["Ga", 0.5002, 0.8342, 0.5554], ["Ga", 0.4997, 0.3331, 0.5554], ["Ga", 0.6661, 0.6666, 0.5543], ["Ga", 0.8328, 0.0002, 0.5546], ["Ga", 0.6664, 0.1662, 0.5547], ["Ga", 0.8329, 0.4999, 0.5543], ["Ga", 0.9993, 0.8333, 0.5543], ["Ga", 0.9996, 0.3331, 0.5555], ["N", 0.0, 0.5, 0.5407], ["N", 0.1667, 0.8333, 0.5407], ["N", 0.0, 0.0, 0.5407], ["N", 0.1667, 0.3333, 0.5407], ["N", 0.3333, 0.6667, 0.5407], ["N", 0.3333, 0.1667, 0.5407], ["N", 0.5, 0.5, 0.5407], ["N", 0.6667, 0.8333, 0.5407], ["N", 0.5, 0.0, 0.5407], ["N", 0.6667, 0.3333, 0.5407], ["N", 0.8333, 0.6667, 0.5407], ["N", 0.8333, 0.1667, 0.5407], ["Ga", 0.0, 0.5, 0.4981], ["Ga", 0.1667, 0.8333, 0.4981], ["Ga", 0.0, 0.0, 0.4981], ["Ga", 0.1667, 0.3333, 0.4981], ["Ga", 0.3333, 0.6667, 0.4981], ["Ga", 0.3333, 0.1667, 0.4981], ["Ga", 0.5, 0.5, 0.4981], ["Ga", 0.6667, 0.8333, 0.4981], ["Ga", 0.5, 0.0, 0.4981], ["Ga", 0.6667, 0.3333, 0.4981], ["Ga", 0.8333, 0.6667, 0.4981], ["Ga", 0.8333, 0.1667, 0.4981], ["N", 0.1667, 0.6667, 0.4841], ["N", 0.3333, 1.0, 0.4841], ["N", 0.1667, 0.1667, 0.4841], ["N", 0.3333, 0.5, 0.4841], ["N", 0.5, 0.8333, 0.4841], ["N", 0.5, 0.3333, 0.4841], ["N", 0.6667, 0.6667, 0.4841], ["N", 0.8333, 1.0, 0.4841], ["N", 0.6667, 0.1667, 0.4841], ["N", 0.8333, 0.5, 0.4841], ["N", 0.0, 0.8333, 0.4841], ["N", 1.0, 0.3333, 0.4841], ["Ga", 0.1667, 0.6667, 0.4415], ["Ga", 0.3333, 1.0, 0.4415], ["Ga", 0.1667, 0.1667, 0.4415], ["Ga", 0.3333, 0.5, 0.4415], ["Ga", 0.5, 0.8333, 0.4415], ["Ga", 0.5, 0.3333, 0.4415], ["Ga", 0.6667, 0.6667, 0.4415], ["Ga", 0.8333, 1.0, 0.4415], ["Ga", 0.6667, 0.1667, 0.4415], ["Ga", 0.8333, 0.5, 0.4415], ["Ga", 0.0, 0.8333, 0.4415], ["Ga", 1.0, 0.3333, 0.4415], ["N", 0.0, 0.5, 0.4275], ["N", 0.1667, 0.8333, 0.4275], ["N", 0.0, 0.0, 0.4275], ["N", 0.1667, 0.3333, 0.4275], ["N", 0.3333, 0.6667, 0.4275], ["N", 0.3333, 0.1667, 0.4275], ["N", 0.5, 0.5, 0.4275], ["N", 0.6667, 0.8333, 0.4275], ["N", 0.5, 0.0, 0.4275], ["N", 0.6667, 0.3333, 0.4275], ["N", 0.8333, 0.6667, 0.4275], ["N", 0.8333, 0.1667, 0.4275], ["Ga", 0.0, 0.5, 0.3849], ["Ga", 0.1667, 0.8333, 0.3849], ["Ga", 0.0, 0.0, 0.3849], ["Ga", 0.1667, 0.3333, 0.3849], ["Ga", 0.3333, 0.6667, 0.3849], ["Ga", 0.3333, 0.1667, 0.3849], ["Ga", 0.5, 0.5, 0.3849], ["Ga", 0.6667, 0.8333, 0.3849], ["Ga", 0.5, 0.0, 0.3849], ["Ga", 0.6667, 0.3333, 0.3849], ["Ga", 0.8333, 0.6667, 0.3849], ["Ga", 0.8333, 0.1667, 0.3849], ["N", 0.1667, 0.6667, 0.371], ["N", 0.3333, 1.0, 0.371], ["N", 0.1667, 0.1667, 0.371], ["N", 0.3333, 0.5, 0.371], ["N", 0.5, 0.8333, 0.371], ["N", 0.5, 0.3333, 0.371], ["N", 0.6667, 0.6667, 0.371], ["N", 0.8333, 1.0, 0.371], ["N", 0.6667, 0.1667, 0.371], ["N", 0.8333, 0.5, 0.371], ["N", 0.0, 0.8333, 0.371], ["N", 1.0, 0.3333, 0.371], ["H", 0.3333, 1.0, 0.3487], ["H", 0.1667, 0.1667, 0.3487], ["H", 0.3333, 0.5, 0.3487], ["H", 0.5, 0.8333, 0.3487], ["H", 0.6667, 0.6667, 0.3487], ["H", 0.6667, 0.1667, 0.3487], ["H", 0.8333, 0.5, 0.3487], ["H", 0.0, 0.8333, 0.3487], ["H", 1.0, 0.3333, 0.3487], ["Ga", 0.0045, 0.4961, 0.9998], ["Ga", 0.1673, 0.8293, 0.0048], ["Ga", 0.007, 0.0006, 0.0], ["Ga", 0.1667, 0.3285, 0.9991], ["Ga", 0.3348, 0.6638, 0.0018], ["Ga", 0.3362, 0.1683, 0.0024], ["Ga", 0.4997, 0.5001, 0.0009], ["Ga", 0.6692, 0.8286, 0.9985], ["Ga", 0.4968, 0.9954, 0.9965], ["Ga", 0.6731, 0.3436, 0.0006], ["Ga", 0.8427, 0.6702, 0.001], ["Ga", 0.834, 0.1628, 0.9955], ["N", 0.1676, 0.6607, 0.0157], ["N", 0.3368, 0.0003, 0.0142], ["N", 0.1691, 0.1662, 0.015], ["N", 0.3319, 0.4959, 0.0143], ["N", 0.5049, 0.8343, 0.0131], ["N", 0.505, 0.3371, 0.0152], ["N", 0.671, 0.664, 0.0139], ["N", 0.8356, 0.9979, 0.0118], ["N", 0.6664, 0.1674, 0.0101], ["N", 0.8421, 0.5028, 0.0145], ["N", 0.0028, 0.8347, 0.0158], ["N", 0.9983, 0.3255, 0.013], ["Ga", 0.1662, 0.6646, 0.0575], ["Ga", 0.335, 0.0008, 0.0567], ["Ga", 0.1666, 0.1668, 0.0568], ["Ga", 0.3325, 0.4988, 0.0566], ["Ga", 0.5012, 0.8342, 0.0559], ["Ga", 0.5011, 0.3345, 0.0571], ["Ga", 0.6673, 0.6665, 0.0564], ["Ga", 0.8336, 0.0001, 0.0553], ["Ga", 0.6667, 0.1663, 0.0548], ["Ga", 0.835, 0.5007, 0.0567], ["Ga", 0.9996, 0.8338, 0.0575], ["Ga", 0.9994, 0.3315, 0.0556], ["N", 0.0, 0.5, 0.0705], ["N", 0.1667, 0.8333, 0.0705], ["N", 0.0, 0.0, 0.0705], ["N", 0.1667, 0.3333, 0.0705], ["N", 0.3333, 0.6667, 0.0705], ["N", 0.3333, 0.1667, 0.0705], ["N", 0.5, 0.5, 0.0705], ["N", 0.6667, 0.8333, 0.0705], ["N", 0.5, 0.0, 0.0705], ["N", 0.6667, 0.3333, 0.0705], ["N", 0.8333, 0.6667, 0.0705], ["N", 0.8333, 0.1667, 0.0705], ["Ga", 0.0, 0.5, 0.1132], ["Ga", 0.1667, 0.8333, 0.1132], ["Ga", 0.0, 0.0, 0.1132], ["Ga", 0.1667, 0.3333, 0.1132], ["Ga", 0.3333, 0.6667, 0.1132], ["Ga", 0.3333, 0.1667, 0.1132], ["Ga", 0.5, 0.5, 0.1132], ["Ga", 0.6667, 0.8333, 0.1132], ["Ga", 0.5, 0.0, 0.1132], ["Ga", 0.6667, 0.3333, 0.1132], ["Ga", 0.8333, 0.6667, 0.1132], ["Ga", 0.8333, 0.1667, 0.1132], ["N", 0.1667, 0.6667, 0.1271], ["N", 0.3333, 1.0, 0.1271], ["N", 0.1667, 0.1667, 0.1271], ["N", 0.3333, 0.5, 0.1271], ["N", 0.5, 0.8333, 0.1271], ["N", 0.5, 0.3333, 0.1271], ["N", 0.6667, 0.6667, 0.1271], ["N", 0.8333, 1.0, 0.1271], ["N", 0.6667, 0.1667, 0.1271], ["N", 0.8333, 0.5, 0.1271], ["N", 0.0, 0.8333, 0.1271], ["N", 1.0, 0.3333, 0.1271], ["Ga", 0.1667, 0.6667, 0.1697], ["Ga", 0.3333, 1.0, 0.1697], ["Ga", 0.1667, 0.1667, 0.1697], ["Ga", 0.3333, 0.5, 0.1697], ["Ga", 0.5, 0.8333, 0.1697], ["Ga", 0.5, 0.3333, 0.1697], ["Ga", 0.6667, 0.6667, 0.1697], ["Ga", 0.8333, 1.0, 0.1697], ["Ga", 0.6667, 0.1667, 0.1697], ["Ga", 0.8333, 0.5, 0.1697], ["Ga", 0.0, 0.8333, 0.1697], ["Ga", 1.0, 0.3333, 0.1697], ["N", 0.0, 0.5, 0.1837], ["N", 0.1667, 0.8333, 0.1837], ["N", 0.0, 0.0, 0.1837], ["N", 0.1667, 0.3333, 0.1837], ["N", 0.3333, 0.6667, 0.1837], ["N", 0.3333, 0.1667, 0.1837], ["N", 0.5, 0.5, 0.1837], ["N", 0.6667, 0.8333, 0.1837], ["N", 0.5, 0.0, 0.1837], ["N", 0.6667, 0.3333, 0.1837], ["N", 0.8333, 0.6667, 0.1837], ["N", 0.8333, 0.1667, 0.1837], ["Ga", 0.0, 0.5, 0.2263], ["Ga", 0.1667, 0.8333, 0.2263], ["Ga", 0.0, 0.0, 0.2263], ["Ga", 0.1667, 0.3333, 0.2263], ["Ga", 0.3333, 0.6667, 0.2263], ["Ga", 0.3333, 0.1667, 0.2263], ["Ga", 0.5, 0.5, 0.2263], ["Ga", 0.6667, 0.8333, 0.2263], ["Ga", 0.5, 0.0, 0.2263], ["Ga", 0.6667, 0.3333, 0.2263], ["Ga", 0.8333, 0.6667, 0.2263], ["Ga", 0.8333, 0.1667, 0.2263], ["N", 0.1667, 0.6667, 0.2403], ["N", 0.3333, 1.0, 0.2403], ["N", 0.1667, 0.1667, 0.2403], ["N", 0.3333, 0.5, 0.2403], ["N", 0.5, 0.8333, 0.2403], ["N", 0.5, 0.3333, 0.2403], ["N", 0.6667, 0.6667, 0.2403], ["N", 0.8333, 1.0, 0.2403], ["N", 0.6667, 0.1667, 0.2403], ["N", 0.8333, 0.5, 0.2403], ["N", 0.0, 0.8333, 0.2403], ["N", 1.0, 0.3333, 0.2403], ["H", 0.3333, 1.0, 0.2625], ["H", 0.1667, 0.1667, 0.2625], ["H", 0.3333, 0.5, 0.2625], ["H", 0.5, 0.8333, 0.2625], ["H", 0.6667, 0.6667, 0.2625], ["H", 0.6667, 0.1667, 0.2625], ["H", 0.8333, 0.5, 0.2625], ["H", 0.0, 0.8333, 0.2625], ["H", 1.0, 0.3333, 0.2625], ["O", 0.4291, 0.3478, 0.8512], ["O", 0.8725, 0.0281, 0.8968], ["O", 0.9519, 0.7824, 0.7411], ["Ti", 0.0863, 0.5827, 0.7146], ["Si", 0.6853, 0.0136, 0.8369], ["Ti", 0.528, 0.799, 0.7178], ["O", 0.9948, 0.0127, 0.6516], ["O", 0.9355, 0.8872, 0.8439], ["Ti", 0.7651, 0.8114, 0.8253], ["O", 0.0865, 0.6492, 0.7529], ["O", 0.165, 0.4421, 0.9115], ["O", 0.1299, 0.6653, 0.917], ["Ti", 0.6818, 0.4068, 0.7254], ["Ti", 0.837, 0.3181, 0.7843], ["O", 0.3918, 0.3408, 0.9103], ["O", 0.3618, 0.6965, 0.8596], ["O", 0.7078, 0.3254, 0.6507], ["Ti", 0.9975, 0.1632, 0.7406], ["O", 0.5502, 0.7009, 0.8088], ["O", 0.6749, 0.5888, 0.9241], ["O", 0.6256, 0.4813, 0.8037], ["O", 0.1617, 0.2967, 0.9599], ["O", 0.498, 0.3241, 0.733], ["O", 0.7329, 0.4074, 0.8565], ["Ti", 0.1233, 0.8828, 0.8302], ["O", 0.2806, 0.9453, 0.8103], ["O", 0.8591, 0.5118, 0.9165], ["Si", 0.7883, 0.5579, 0.9404], ["Ti", 0.3604, 0.2833, 0.7591], ["Ti", 0.2887, 0.7994, 0.7625], ["O", 0.797, 0.6355, 0.6494], ["O", 0.4942, 0.6489, 0.696], ["O", 0.775, 0.8236, 0.7021], ["Ti", 0.0803, 0.881, 0.9394], ["O", 0.8749, 0.2904, 0.9019], ["O", 0.6824, 0.4286, 0.9631], ["Ti", 0.2143, 0.3223, 0.9231], ["Ti", 0.3223, 0.2017, 0.8742], ["Ti", 0.7925, 0.812, 0.7429], ["O", 0.1831, 0.5006, 0.7019], ["O", 0.9929, 0.4618, 0.9603], ["O", 0.0489, 0.9903, 0.9615], ["Ti", 0.4988, 0.3318, 0.9406], ["O", 0.4225, 0.1144, 0.8791], ["Si", 0.1463, 0.018, 0.6623], ["O", 0.6627, 0.1935, 0.7942], ["O", 0.2833, 0.1551, 0.6508], ["O", 0.6829, 0.5173, 0.6943], ["O", 0.662, 0.7877, 0.9595], ["O", 0.1772, 0.0552, 0.8528], ["O", 0.2004, 0.3716, 0.6508], ["O", 0.4812, 0.5084, 0.9599], ["O", 0.5061, 0.0433, 0.6519], ["Ti", 0.1195, 0.8699, 0.7203], ["O", 0.7794, 0.9848, 0.8144], ["O", 0.8162, 0.1322, 0.9555], ["O", 0.2621, 0.9776, 0.925], ["Ti", 0.7942, 0.1138, 0.9168], ["O", 0.9365, 0.1192, 0.7023], ["O", 0.6862, 0.6505, 0.8503], ["O", 0.8127, 0.4503, 0.7633], ["O", 0.6382, 0.9722, 0.6968], ["O", 0.9356, 0.2672, 0.7594], ["Ti", 0.5138, 0.8123, 0.8892], ["O", 0.8952, 0.99, 0.7548], ["Ti", 0.8606, 0.3553, 0.8572], ["Ti", 0.0033, 0.9926, 0.8802], ["Ti", 0.8288, 0.9909, 0.6762], ["Ti", 0.6486, 0.131, 0.6755], ["O", 0.6059, 0.0004, 0.9055], ["O", 0.0361, 0.5066, 0.8706], ["O", 0.139, 0.7472, 0.6975], ["O", 0.2415, 0.9324, 0.7485], ["O", 0.4038, 0.1924, 0.7856], ["Ti", 0.4682, 0.0715, 0.7953], ["Ti", 0.1877, 0.6726, 0.8781], ["O", 0.641, 0.8736, 0.8581], ["O", 0.15, 0.7887, 0.859], ["O", 0.5105, 0.6825, 0.9127], ["O", 0.7567, 0.1591, 0.8532], ["O", 0.5624, 0.2186, 0.9272], ["Ti", 0.6513, 0.6492, 0.6729], ["O", 0.9855, 0.5335, 0.6498], ["O", 0.3538, 0.7503, 0.7308], ["O", 0.7961, 0.7573, 0.7892], ["O", 0.324, 0.6629, 0.6506], ["O", 0.2994, 0.7045, 0.7959], ["O", 0.7075, 0.5969, 0.7497], ["O", 0.3633, 0.8292, 0.9028], ["O", 0.3205, 0.6616, 0.9619], ["Ti", 0.5845, 0.5897, 0.78], ["O", 0.1375, 0.8797, 0.6488], ["O", 0.8876, 0.6919, 0.9606], ["O", 0.3721, 0.2142, 0.9639], ["O", 0.4647, 0.9602, 0.7676], ["O", 0.0068, 0.7309, 0.8033], ["Ti", 0.8295, 0.4956, 0.6681], ["O", 0.9925, 0.8618, 0.9039], ["Ti", 0.9066, 0.6504, 0.7717], ["Ti", 0.432, 0.7578, 0.8218], ["Ti", 0.4478, 0.0452, 0.9132], ["O", 0.7007, 0.8224, 0.6508], ["O", 0.8975, 0.4922, 0.706], ["Ti", 0.617, 0.4708, 0.8429], ["O", 0.1556, 0.7958, 0.9655], ["O", 0.5242, 0.9595, 0.8249], ["O", 0.4987, 0.5317, 0.6507], ["O", 0.9205, 0.384, 0.8188], ["O", 0.1776, 0.2114, 0.747], ["O", 0.4092, 0.4597, 0.7708], ["O", 0.4475, 0.9519, 0.9572], ["Si", 0.5825, 0.6493, 0.9402], ["Ti", 0.0012, 0.466, 0.922], ["O", 0.1484, 0.1705, 0.8961], ["Ti", 0.3076, 0.5237, 0.6718], ["Ti", 0.2923, 0.7838, 0.9436], ["O", 0.1358, 0.011, 0.6975], ["O", 0.6068, 0.7691, 0.7501], ["O", 0.6635, 0.2509, 0.7062], ["O", 0.794, 0.1198, 0.6527]]}, "definitions": "The barrier for holes is the channel's valence edge less the insulator's, and that for electrons is the insulator's conduction edge less the channel's. By our own rule, the glass's valence edge passes over one filled level for every 20 anions, which in oxides usually puts it 0.2 to 0.7 eV under the highest, and with nitrogen can put it further. Its conduction edge passes over up to as many empty levels that are spread over fewer than ten atoms.", "run_times": ["r²SCAN and HSE06 on the channel's crystal (4 atoms): 11 s on 16 vCPUs (Intel Xeon).", "melt, quench and vibrations of the glass with PET-MAD, 6 runs (108 atoms): 3,238 to 3,544 s each on 4 vCPUs (AMD EPYC).", "r²SCAN relaxation of the glass in the DFT code, 6 runs (108 atoms): 211 to 749 s each on 16 vCPUs (AMD EPYC, Intel Xeon).", "levels of the glass in the DFT code, once with HSE06 and twice with dielectric-dependent PBE0, 6 runs (108 atoms): 334 to 877 s each on 16 vCPUs (AMD EPYC, Intel Xeon).", "melt and quench of the insulator on the channel with PET-MAD, 10 runs (288 atoms): 1,422 to 3,079 s each on 16 vCPUs (AMD EPYC, Intel Xeon).", "r²SCAN relaxation of the stack in the DFT code, 10 runs (378 atoms): 471 to 1,401 s each on 16 vCPUs (AMD EPYC, Intel Xeon)."]}